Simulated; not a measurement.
{"series": "Ti on Zn in ZnO", "what_changes": "the dopant's concentration, and with it the shape of its ordered array", "about": "These values are gathered from the members' own records, and the series may have further members that aren't given here. A pair of members is compared in the methods that have both. The methods disagree on it if two put it in opposite orders, each by more than any stated margin, and it's otherwise too close to tell if one is within that margin. Signs are counted likewise. A percentage is null where the mean size is within the margin. Agreement between methods doesn't show that they're right.", "quantities": [{"quantity": "free electrons for each dopant, with holes negative", "methods_and_checks": ["Plane-wave PAW calculations in VASP 6.6.1 (our patched build) of ordered supercells with the undoped lattice, on r²SCAN's structures (with rVV10 in a layered host), with no spin–orbit coupling. Our own script unfolds their bands onto the host's."], "members": [{"member": "1.39% of the Zn sites (5.9×10²⁰ cm⁻³)", "note": "In r²SCAN, TASK and LAK its effect on the Fermi level is uncertain.", "r²SCAN": 2.0, "TASK": 2.0, "LAK": 2.0}, {"member": "2.08% of the Zn sites (8.8×10²⁰ cm⁻³)", "note": "In r²SCAN, TASK and LAK its effect on the Fermi level is uncertain.", "r²SCAN": 2.0, "TASK": 2.0, "LAK": 2.0}, {"member": "2.78% of the Zn sites (1.2×10²¹ cm⁻³)", "note": "In TASK its own states pin the Fermi level, so its carriers are a rough estimate, which is very sensitive to its bonds and the k-mesh.", "HSE06": 2.0, "r²SCAN": 2.0, "TASK": 1.68, "LAK": 2.0}, {"member": "6.25% of the Zn sites (2.6×10²¹ cm⁻³)", "note": "It lowers its site's symmetry to the point group m. Another site or form lies close, and the other methods might prefer it. In HSE06, r²SCAN, TASK and LAK it has a moment.", "HSE06": 1.0, "r²SCAN": 1.0, "TASK": 1.0, "LAK": 1.0}], "agreement": {"margin": 0.15, "all methods": {"on_each_member's_sign": {"agree": 4, "disagree": 0}, "on_each_pair's_order": {"agree": 3, "disagree": 0, "too_close_to_tell": 3}}, "TASK against r²SCAN": {"on_each_member's_sign": {"agree": 4, "disagree": 0}, "on_each_pair's_order": {"agree": 3, "disagree": 0, "too_close_to_tell": 3}, "mean_difference": -0.08, "mean_absolute_difference_as_percent_of_the_mean_size": 4.6, "mean_absolute_difference_in_changes_between_members_as_percent_of_their_mean_size": 32.0}, "LAK against r²SCAN": {"on_each_member's_sign": {"agree": 4, "disagree": 0}, "on_each_pair's_order": {"agree": 3, "disagree": 0, "too_close_to_tell": 3}, "mean_difference": 0.0, "mean_absolute_difference_as_percent_of_the_mean_size": 0.0, "mean_absolute_difference_in_changes_between_members_as_percent_of_their_mean_size": 0.0}, "HSE06 against r²SCAN": {"on_each_member's_sign": {"agree": 2, "disagree": 0}, "on_each_pair's_order": {"agree": 1, "disagree": 0}, "mean_difference": 0.0, "mean_absolute_difference_as_percent_of_the_mean_size": 0.0, "mean_absolute_difference_in_changes_between_members_as_percent_of_their_mean_size": 0.0}}}, {"quantity": "the change in the gap between the host's band edges, at the undoped lattice, in eV", "methods_and_checks": ["Plane-wave PAW calculations in VASP 6.6.1 (our patched build) of ordered supercells with the undoped lattice, on r²SCAN's structures (with rVV10 in a layered host), with no spin–orbit coupling. Our own script unfolds their bands onto the host's. None of these functionals has the carriers' dynamical screening, which narrows a real doped crystal's gap, and only the hybrid has part of their exchange. The gap's narrowing by carriers missed our check: for Si in β-Ga₂O₃ and Zn in GaAs, HSE06 gave only about 12% of that inferred from measurements, and the meta-GGAs about 5%. For 11 isovalent dopants in tetrahedral hosts and In₂O₃, HSE06's change of gap, with the lattice free, always had the measured sign, and a median error of 0.02 eV, or 18% (15 to 34% in the meta-GGAs). It missed our check on the differences between one host's dopants. The array's shape matters. For 147 dopants in two shapes of cell, scaled to one concentration, r²SCAN's change of gap differed by a median of 0.012 eV (28% of it), and for one in ten by over 0.04 eV, or more than its own size. The edges are the host's own, at Γ and at Γ, and each is the mean of any states that the dopant splits, at one k-point of the cell. Its own states, a split-off one or another valley may lie further into the gap."], "members": [{"member": "1.39% of the Zn sites (5.9×10²⁰ cm⁻³)", "note": "In r²SCAN, TASK and LAK its effect on the Fermi level is uncertain.", "r²SCAN": -0.009, "TASK": -0.036, "LAK": -0.002}, {"member": "2.08% of the Zn sites (8.8×10²⁰ cm⁻³)", "note": "In r²SCAN, TASK and LAK its effect on the Fermi level is uncertain.", "r²SCAN": -0.007, "TASK": -0.037, "LAK": 0.004}, {"member": "2.78% of the Zn sites (1.2×10²¹ cm⁻³)", "note": "In TASK its own states pin the Fermi level, so its carriers are a rough estimate, which is very sensitive to its bonds and the k-mesh.", "HSE06": -0.206, "r²SCAN": -0.021, "TASK": -0.059, "LAK": -0.007}, {"member": "6.25% of the Zn sites (2.6×10²¹ cm⁻³)", "note": "It lowers its site's symmetry to the point group m. Another site or form lies close, and the other methods might prefer it. In HSE06, r²SCAN, TASK and LAK it has a moment.", "HSE06": -0.187, "r²SCAN": 0.028, "TASK": -0.042, "LAK": 0.046}], "agreement": {"margin": 0.01, "all methods": {"on_each_member's_sign": {"agree": 0, "disagree": 1, "too_close_to_tell": 3}, "on_each_pair's_order": {"agree": 2, "disagree": 0, "too_close_to_tell": 4}}, "TASK against r²SCAN": {"on_each_member's_sign": {"agree": 1, "disagree": 1, "too_close_to_tell": 2}, "on_each_pair's_order": {"agree": 3, "disagree": 0, "too_close_to_tell": 3}, "mean_difference": -0.0412, "mean_absolute_difference_as_percent_of_the_mean_size": 253.8, "mean_absolute_difference_in_changes_between_members_as_percent_of_their_mean_size": 91.9}, "LAK against r²SCAN": {"on_each_member's_sign": {"agree": 1, "disagree": 0, "too_close_to_tell": 3}, "on_each_pair's_order": {"agree": 4, "disagree": 0, "too_close_to_tell": 2}, "mean_difference": 0.0125, "mean_absolute_difference_as_percent_of_the_mean_size": 76.9, "mean_absolute_difference_in_changes_between_members_as_percent_of_their_mean_size": 24.2}, "HSE06 against r²SCAN": {"on_each_member's_sign": {"agree": 1, "disagree": 1}, "on_each_pair's_order": {"agree": 1, "disagree": 0}, "mean_difference": -0.2, "mean_absolute_difference_as_percent_of_the_mean_size": 816.3, "mean_absolute_difference_in_changes_between_members_as_percent_of_their_mean_size": 61.2}}}, {"quantity": "the change in the gap once the lattice is free, in eV", "methods_and_checks": ["Plane-wave PAW calculations in VASP 6.6.1 (our patched build) of ordered supercells with the undoped lattice, on r²SCAN's structures (with rVV10 in a layered host), with no spin–orbit coupling. Our own script unfolds their bands onto the host's. None of these functionals has the carriers' dynamical screening, which narrows a real doped crystal's gap, and only the hybrid has part of their exchange. The gap's narrowing by carriers missed our check: for Si in β-Ga₂O₃ and Zn in GaAs, HSE06 gave only about 12% of that inferred from measurements, and the meta-GGAs about 5%. For 11 isovalent dopants in tetrahedral hosts and In₂O₃, HSE06's change of gap, with the lattice free, always had the measured sign, and a median error of 0.02 eV, or 18% (15 to 34% in the meta-GGAs). It missed our check on the differences between one host's dopants. The array's shape matters. For 147 dopants in two shapes of cell, scaled to one concentration, r²SCAN's change of gap differed by a median of 0.012 eV (28% of it), and for one in ten by over 0.04 eV, or more than its own size. The edges are the host's own, at Γ and at Γ, and each is the mean of any states that the dopant splits, at one k-point of the cell. Its own states, a split-off one or another valley may lie further into the gap. To that is added the undoped host's change of gap, in r²SCAN, under the strain that would free the doped cell."], "members": [{"member": "1.39% of the Zn sites (5.9×10²⁰ cm⁻³)", "note": "In r²SCAN, TASK and LAK its effect on the Fermi level is uncertain.", "r²SCAN": -0.018, "TASK": -0.045, "LAK": -0.011}, {"member": "2.08% of the Zn sites (8.8×10²⁰ cm⁻³)", "note": "In r²SCAN, TASK and LAK its effect on the Fermi level is uncertain.", "r²SCAN": -0.022, "TASK": -0.051, "LAK": -0.011}, {"member": "2.78% of the Zn sites (1.2×10²¹ cm⁻³)", "note": "In TASK its own states pin the Fermi level, so its carriers are a rough estimate, which is very sensitive to its bonds and the k-mesh.", "HSE06": -0.224, "r²SCAN": -0.039, "TASK": -0.077, "LAK": -0.026}, {"member": "6.25% of the Zn sites (2.6×10²¹ cm⁻³)", "note": "It lowers its site's symmetry to the point group m. Another site or form lies close, and the other methods might prefer it. In HSE06, r²SCAN, TASK and LAK it has a moment.", "HSE06": -0.202, "r²SCAN": 0.014, "TASK": -0.057, "LAK": 0.031}], "agreement": {"margin": 0.01, "all methods": {"on_each_member's_sign": {"agree": 3, "disagree": 1}, "on_each_pair's_order": {"agree": 3, "disagree": 1, "too_close_to_tell": 2}}, "TASK against r²SCAN": {"on_each_member's_sign": {"agree": 3, "disagree": 1}, "on_each_pair's_order": {"agree": 3, "disagree": 1, "too_close_to_tell": 2}, "mean_difference": -0.0413, "mean_absolute_difference_as_percent_of_the_mean_size": 177.4, "mean_absolute_difference_in_changes_between_members_as_percent_of_their_mean_size": 86.5}, "LAK against r²SCAN": {"on_each_member's_sign": {"agree": 4, "disagree": 0}, "on_each_pair's_order": {"agree": 5, "disagree": 0, "too_close_to_tell": 1}, "mean_difference": 0.012, "mean_absolute_difference_as_percent_of_the_mean_size": 51.6, "mean_absolute_difference_in_changes_between_members_as_percent_of_their_mean_size": 19.6}, "HSE06 against r²SCAN": {"on_each_member's_sign": {"agree": 1, "disagree": 1}, "on_each_pair's_order": {"agree": 1, "disagree": 0}, "mean_difference": -0.201, "mean_absolute_difference_as_percent_of_the_mean_size": 756.6, "mean_absolute_difference_in_changes_between_members_as_percent_of_their_mean_size": 58.5}}}, {"quantity": "the Fermi level's depth into the conduction band, in eV", "methods_and_checks": ["Plane-wave PAW calculations in VASP 6.6.1 (our patched build) of ordered supercells with the undoped lattice, on r²SCAN's structures (with rVV10 in a layered host), with no spin–orbit coupling. Our own script unfolds their bands onto the host's. The rise of the absorption edge, or of the Fermi level over the valence edge, missed our check: for 10 donors in oxides and GaN, HSE06's was always above the measured one, by a median of 0.24 eV, or 82%, and the meta-GGAs' by 0.23 to 0.29 eV. It had the right order in 39 of the 41 pairs of one lab's samples that differ by over 0.05 eV. Between two shapes of cell, for 120 donors and acceptors in r²SCAN, the dopant's effect on the Fermi level differed by a median of 0.006 eV (2% of its depth), and for one in ten by over 0.04 eV (9%). Its effect on the mass differed by under 4% of the mass for nine in ten."], "members": [{"member": "1.39% of the Zn sites (5.9×10²⁰ cm⁻³)", "note": "In r²SCAN, TASK and LAK its effect on the Fermi level is uncertain.", "r²SCAN": 1.188, "TASK": 1.117, "LAK": 1.154}, {"member": "2.08% of the Zn sites (8.8×10²⁰ cm⁻³)", "note": "In r²SCAN, TASK and LAK its effect on the Fermi level is uncertain.", "r²SCAN": 1.422, "TASK": 1.366, "LAK": 1.386}, {"member": "2.78% of the Zn sites (1.2×10²¹ cm⁻³)", "note": "In TASK its own states pin the Fermi level, so its carriers are a rough estimate, which is very sensitive to its bonds and the k-mesh.", "HSE06": 1.672, "r²SCAN": 1.607, "TASK": 1.482, "LAK": 1.571}, {"member": "6.25% of the Zn sites (2.6×10²¹ cm⁻³)", "note": "It lowers its site's symmetry to the point group m. Another site or form lies close, and the other methods might prefer it. In HSE06, r²SCAN, TASK and LAK it has a moment.", "HSE06": 1.762, "r²SCAN": 1.687, "LAK": 1.648}], "agreement": {"margin": 0.03, "all methods": {"on_each_member's_sign": {"agree": 4, "disagree": 0}, "on_each_pair's_order": {"agree": 6, "disagree": 0}}, "LAK against r²SCAN": {"on_each_member's_sign": {"agree": 4, "disagree": 0}, "on_each_pair's_order": {"agree": 6, "disagree": 0}, "mean_difference": -0.0363, "mean_absolute_difference_as_percent_of_the_mean_size": 2.5, "mean_absolute_difference_in_changes_between_members_as_percent_of_their_mean_size": 0.9}, "TASK against r²SCAN": {"on_each_member's_sign": {"agree": 3, "disagree": 0}, "on_each_pair's_order": {"agree": 3, "disagree": 0}, "mean_difference": -0.084, "mean_absolute_difference_as_percent_of_the_mean_size": 6.0, "mean_absolute_difference_in_changes_between_members_as_percent_of_their_mean_size": 16.5}, "HSE06 against r²SCAN": {"on_each_member's_sign": {"agree": 2, "disagree": 0}, "on_each_pair's_order": {"agree": 1, "disagree": 0}, "mean_difference": 0.07, "mean_absolute_difference_as_percent_of_the_mean_size": 4.3, "mean_absolute_difference_in_changes_between_members_as_percent_of_their_mean_size": 12.5}}}, {"quantity": "the electrons' optical mass, in free electron masses", "methods_and_checks": ["Plane-wave PAW calculations in VASP 6.6.1 (our patched build) of ordered supercells with the undoped lattice, on r²SCAN's structures (with rVV10 in a layered host), with no spin–orbit coupling. Our own script unfolds their bands onto the host's. The masses missed our check against measured plasma energies: for 10 pairs of host and dopant, HSE06's median error was 32%, and the meta-GGAs' 19 to 34%. In HSE06, Mo in In₂O₃ got no mass, and counts as a miss. P in Ge was within 1%, Sn in In₂O₃ about 10% too light, C in GaAs 45% too heavy, and Nb in SrTiO₃ 65% too light. Two labs' masses for Al in ZnO themselves differ by a factor of 1.8. Between two shapes of cell, for 120 donors and acceptors in r²SCAN, the dopant's effect on the Fermi level differed by a median of 0.006 eV (2% of its depth), and for one in ten by over 0.04 eV (9%). Its effect on the mass differed by under 4% of the mass for nine in ten."], "members": [{"member": "1.39% of the Zn sites (5.9×10²⁰ cm⁻³)", "note": "In r²SCAN, TASK and LAK its effect on the Fermi level is uncertain.", "r²SCAN": 0.48, "TASK": 0.474, "LAK": 0.48}, {"member": "2.08% of the Zn sites (8.8×10²⁰ cm⁻³)", "note": "In r²SCAN, TASK and LAK its effect on the Fermi level is uncertain.", "r²SCAN": 0.539, "TASK": 0.52, "LAK": 0.537}, {"member": "2.78% of the Zn sites (1.2×10²¹ cm⁻³)", "note": "In TASK its own states pin the Fermi level, so its carriers are a rough estimate, which is very sensitive to its bonds and the k-mesh.", "HSE06": 0.534, "r²SCAN": 0.591, "LAK": 0.595}, {"member": "6.25% of the Zn sites (2.6×10²¹ cm⁻³)", "note": "It lowers its site's symmetry to the point group m. Another site or form lies close, and the other methods might prefer it. In HSE06, r²SCAN, TASK and LAK it has a moment.", "HSE06": 0.547, "r²SCAN": 0.62, "LAK": 0.605}], "agreement": {"margin": 0.04, "all methods": {"on_each_member's_sign": {"agree": 4, "disagree": 0}, "on_each_pair's_order": {"agree": 5, "disagree": 0, "too_close_to_tell": 1}}, "LAK against r²SCAN": {"on_each_member's_sign": {"agree": 4, "disagree": 0}, "on_each_pair's_order": {"agree": 5, "disagree": 0, "too_close_to_tell": 1}, "mean_difference": -0.00325, "mean_absolute_difference_as_percent_of_the_mean_size": 0.9, "mean_absolute_difference_in_changes_between_members_as_percent_of_their_mean_size": 12.5}, "TASK against r²SCAN": {"on_each_member's_sign": {"agree": 2, "disagree": 0}, "on_each_pair's_order": {"agree": 1, "disagree": 0}, "mean_difference": -0.0125, "mean_absolute_difference_as_percent_of_the_mean_size": 2.5, "mean_absolute_difference_in_changes_between_members_as_percent_of_their_mean_size": 22.0}, "HSE06 against r²SCAN": {"on_each_member's_sign": {"agree": 2, "disagree": 0}, "on_each_pair's_order": {"agree": 0, "disagree": 0, "too_close_to_tell": 1}, "mean_difference": -0.065, "mean_absolute_difference_as_percent_of_the_mean_size": 10.7, "mean_absolute_difference_in_changes_between_members_as_percent_of_their_mean_size": null}}}, {"quantity": "the electrons' optical mass over that of the undoped host's rigid bands with as many, less one, in %", "methods_and_checks": ["Plane-wave PAW calculations in VASP 6.6.1 (our patched build) of ordered supercells with the undoped lattice, on r²SCAN's structures (with rVV10 in a layered host), with no spin–orbit coupling. Our own script unfolds their bands onto the host's. Between two shapes of cell, for 120 donors and acceptors in r²SCAN, the dopant's effect on the Fermi level differed by a median of 0.006 eV (2% of its depth), and for one in ten by over 0.04 eV (9%). Its effect on the mass differed by under 4% of the mass for nine in ten."], "members": [{"member": "1.39% of the Zn sites (5.9×10²⁰ cm⁻³)", "note": "In r²SCAN, TASK and LAK its effect on the Fermi level is uncertain.", "r²SCAN": 2.0, "TASK": 3.0, "LAK": 2.0}, {"member": "2.08% of the Zn sites (8.8×10²⁰ cm⁻³)", "note": "In r²SCAN, TASK and LAK its effect on the Fermi level is uncertain.", "r²SCAN": 3.0, "TASK": 3.0, "LAK": 3.0}, {"member": "2.78% of the Zn sites (1.2×10²¹ cm⁻³)", "note": "In TASK its own states pin the Fermi level, so its carriers are a rough estimate, which is very sensitive to its bonds and the k-mesh.", "HSE06": 0.0, "r²SCAN": 5.0, "LAK": 6.0}, {"member": "6.25% of the Zn sites (2.6×10²¹ cm⁻³)", "note": "It lowers its site's symmetry to the point group m. Another site or form lies close, and the other methods might prefer it. In HSE06, r²SCAN, TASK and LAK it has a moment.", "HSE06": -1.0, "r²SCAN": 6.0, "LAK": 4.0}], "agreement": {"margin": 8.0, "all methods": {"on_each_member's_sign": {"agree": 0, "disagree": 0, "too_close_to_tell": 4}, "on_each_pair's_order": {"agree": 0, "disagree": 0, "too_close_to_tell": 6}}, "LAK against r²SCAN": {"on_each_member's_sign": {"agree": 0, "disagree": 0, "too_close_to_tell": 4}, "on_each_pair's_order": {"agree": 0, "disagree": 0, "too_close_to_tell": 6}, "mean_difference": -0.25, "mean_absolute_difference_as_percent_of_the_mean_size": null, "mean_absolute_difference_in_changes_between_members_as_percent_of_their_mean_size": null}, "TASK against r²SCAN": {"on_each_member's_sign": {"agree": 0, "disagree": 0, "too_close_to_tell": 2}, "on_each_pair's_order": {"agree": 0, "disagree": 0, "too_close_to_tell": 1}, "mean_difference": 0.5, "mean_absolute_difference_as_percent_of_the_mean_size": null, "mean_absolute_difference_in_changes_between_members_as_percent_of_their_mean_size": null}, "HSE06 against r²SCAN": {"on_each_member's_sign": {"agree": 0, "disagree": 0, "too_close_to_tell": 2}, "on_each_pair's_order": {"agree": 0, "disagree": 0, "too_close_to_tell": 1}, "mean_difference": -6.0, "mean_absolute_difference_as_percent_of_the_mean_size": null, "mean_absolute_difference_in_changes_between_members_as_percent_of_their_mean_size": null}}}, {"quantity": "the rise of the vertical absorption edge with electrons, at the undoped lattice, in eV", "methods_and_checks": ["Plane-wave PAW calculations in VASP 6.6.1 (our patched build) of ordered supercells with the undoped lattice, on r²SCAN's structures (with rVV10 in a layered host), with no spin–orbit coupling. Our own script unfolds their bands onto the host's. None of these functionals has the carriers' dynamical screening, which narrows a real doped crystal's gap, and only the hybrid has part of their exchange. The rise of the absorption edge, or of the Fermi level over the valence edge, missed our check: for 10 donors in oxides and GaN, HSE06's was always above the measured one, by a median of 0.24 eV, or 82%, and the meta-GGAs' by 0.23 to 0.29 eV. It had the right order in 39 of the 41 pairs of one lab's samples that differ by over 0.05 eV."], "members": [{"member": "1.39% of the Zn sites (5.9×10²⁰ cm⁻³)", "note": "In r²SCAN, TASK and LAK its effect on the Fermi level is uncertain.", "r²SCAN": 1.314, "TASK": 1.219, "LAK": 1.285}, {"member": "2.08% of the Zn sites (8.8×10²⁰ cm⁻³)", "note": "In r²SCAN, TASK and LAK its effect on the Fermi level is uncertain.", "r²SCAN": 1.589, "TASK": 1.509, "LAK": 1.564}, {"member": "2.78% of the Zn sites (1.2×10²¹ cm⁻³)", "note": "In TASK its own states pin the Fermi level, so its carriers are a rough estimate, which is very sensitive to its bonds and the k-mesh.", "HSE06": 1.672, "r²SCAN": 1.796, "TASK": 1.614, "LAK": 1.772}, {"member": "6.25% of the Zn sites (2.6×10²¹ cm⁻³)", "note": "It lowers its site's symmetry to the point group m. Another site or form lies close, and the other methods might prefer it. In HSE06, r²SCAN, TASK and LAK it has a moment.", "HSE06": 1.797, "r²SCAN": 1.938, "LAK": 1.916}], "agreement": {"margin": 0.03, "all methods": {"on_each_member's_sign": {"agree": 4, "disagree": 0}, "on_each_pair's_order": {"agree": 6, "disagree": 0}}, "LAK against r²SCAN": {"on_each_member's_sign": {"agree": 4, "disagree": 0}, "on_each_pair's_order": {"agree": 6, "disagree": 0}, "mean_difference": -0.025, "mean_absolute_difference_as_percent_of_the_mean_size": 1.5, "mean_absolute_difference_in_changes_between_members_as_percent_of_their_mean_size": 1.1}, "TASK against r²SCAN": {"on_each_member's_sign": {"agree": 3, "disagree": 0}, "on_each_pair's_order": {"agree": 3, "disagree": 0}, "mean_difference": -0.119, "mean_absolute_difference_as_percent_of_the_mean_size": 7.6, "mean_absolute_difference_in_changes_between_members_as_percent_of_their_mean_size": 21.2}, "HSE06 against r²SCAN": {"on_each_member's_sign": {"agree": 2, "disagree": 0}, "on_each_pair's_order": {"agree": 1, "disagree": 0}, "mean_difference": -0.133, "mean_absolute_difference_as_percent_of_the_mean_size": 7.1, "mean_absolute_difference_in_changes_between_members_as_percent_of_their_mean_size": 12.0}}}, {"quantity": "the lattice's mean linear strain over the dopants' density, in Å³", "methods_and_checks": ["r²SCAN in VASP 6.6.1 (our patched build): the stress of an ordered supercell, relaxed at the undoped lattice, over the host's stiffness. Against measured lattices, for 17 dopants in Si, Ge, diamond, GaAs, GaSb and two oxides, the median error in the strain over the dopants' density was 0.25 Å³, or 9%, with every sign right, which passed our check. In those oxides, Nb's in SrTiO₃ was 1% too large, and Sn's in In₂O₃ 37% too small. It has no layered host."], "members": [{"member": "1.39% of the Zn sites (5.9×10²⁰ cm⁻³)", "note": "In r²SCAN, TASK and LAK its effect on the Fermi level is uncertain.", "r²SCAN": 3.17}, {"member": "2.08% of the Zn sites (8.8×10²⁰ cm⁻³)", "note": "In r²SCAN, TASK and LAK its effect on the Fermi level is uncertain.", "r²SCAN": 3.14}, {"member": "2.78% of the Zn sites (1.2×10²¹ cm⁻³)", "note": "In TASK its own states pin the Fermi level, so its carriers are a rough estimate, which is very sensitive to its bonds and the k-mesh.", "r²SCAN": 3.13}, {"member": "6.25% of the Zn sites (2.6×10²¹ cm⁻³)", "note": "It lowers its site's symmetry to the point group m. Another site or form lies close, and the other methods might prefer it. In HSE06, r²SCAN, TASK and LAK it has a moment.", "r²SCAN": 1.91}]}]}